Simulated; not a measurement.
{"material": "amorphous Si₆₆Mg₃₄ oxide", "family": "silicate glasses and oxynitrides", "design": {"base": "Si", "second": "Mg", "second_percent": 34, "third": null, "third_percent": 0, "fourth": null, "fourth_percent": 0, "nitrogen": 0}, "nominal_atomic_percent": {"Mg": 12.78, "O": 62.41, "Si": 24.81}, "method": "One cell of this glass, which learned potentials quenched from the melt and DFT then relaxed. One cell's values scatter about the glass's. Springs kept the hot anions from pairing. So fast a quench leaves more disorder than a real glass has, and the composition may really crystallise or unmix. VASP then calculated the cells in r²SCAN+rVV10 at one k-point, without spin. A learned potential proposes how the ions follow a strain or a field, and directions in which it slides are pinned. That can leave one cell's modulus a fifth too high. The moduli are Voigt's averages, an upper bound. Neighbours are counted within 1.32 times the cation's usual distance to its three nearest anions, and their means are over the cations. The mean bond length averages each kind of bond's median. The formation energy is from the elements' crystals and molecules, with no correction. The electrons' responses are plain r²SCAN's. The spectrum is of independent electrons on a finer mesh, with the empty bands raised by HSE06's shift. Tauc's line is fitted where α is 30,000 to 200,000 per cm, and no gap is given where it ends well below the cells' lowest transitions. The index is at 633 nm, from ε∞ in a finite field, with that spectrum's dispersion.", "check_against_measurements": {"summary": "Against measurements on dense films and bulk glasses of oxides and oxynitrides, this method's mean error, and its root-mean-square error in a change, were: density 1% low and 5% (45 cases); Young's modulus 18% low and 21% (29 cases); index 1% high and 3% (34 cases); dielectric constant κ 3% low and 37% (76 cases); Tauc gap 13% low and 23% (31 cases, and 1 with no value). Over amorphous materials of all sorts, they were 1% high and 2% for 50 bond lengths, and 1% high and 13% for 53 coordination numbers. No formation energy or thermal conductivity was compared.", "properties": {"density": {"bar": "met", "least_change_taken_as_resolved": "12%"}, "Young's modulus": {"bar": "missed, with an error in a change of 21% (23% among films), against a bar of 11% and 64% for predicting no change", "least_change_taken_as_resolved": "26%"}, "refractive index": {"bar": "missed, with an error in a change of 4.1% among films, against a bar of 3.5% and 19% for predicting no change", "least_change_taken_as_resolved": "7%"}, "dielectric constant κ": {"bar": "missed, with an error in a change of 37% (45% among films), against a bar of 15% and 90% for predicting no change", "least_change_taken_as_resolved": "45%"}, "Tauc gap": {"bar": "missed, with an error in a change of 23%, against a bar of 9% and 39% for predicting no change", "least_change_taken_as_resolved": "26%"}, "mean bond length": {"bar": "missed, with an error in a change of 2.7% among films, against a bar of 2% and 22% for predicting no change", "least_change_taken_as_resolved": "4%"}, "mean coordination number": {"bar": "missed, with an error in a change of 13% (15% among films), against a bar of 10% and 69% for predicting no change", "least_change_taken_as_resolved": "17%"}}}, "atoms_in_the_cell": {"Mg": 13, "O": 63, "Si": 25}, "density_g_per_cm3": 2.537, "youngs_modulus_gpa": 74.5, "mean_coordination": 4.211, "mean_bond_length_angstrom": 1.772, "formation_energy_ev_per_atom": -2.948, "static_dielectric_constant": 6.016, "refractive_index": 1.539, "tauc_gap_ev": 6.273, "bulk_modulus_gpa": 51.016, "shear_modulus_gpa": 29.643, "electronic_dielectric_constant": 2.339, "hse06_gap_between_levels_at_gamma_ev": 5.594, "failures": [], "structure_from_the_learned_potential": {"cubic_cell_side_angstrom": 11.021, "positions_angstrom": {"Mg": [[3.919, 5.029, 7.944], [8.08, 2.737, 4.994], [0.967, 9.973, 2.433], [6.423, 9.765, 5.858], [5.586, 6.022, 10.729], [9.125, 3.212, 8.445], [0.336, 7.146, 1.669], [9.999, 7.324, 8.596], [8.797, 10.594, 3.974], [4.66, 1.965, 6.282], [8.38, 0.445, 9.645], [9.163, 8.227, 0.422], [6.918, 6.471, 7.87]], "O": [[3.365, 7.153, 0.838], [6.768, 10.595, 4.141], [8.822, 5.968, 7.672], [2.065, 5.248, 4.425], [8.628, 3.456, 2.778], [10.69, 2.234, 1.693], [2.652, 2.047, 10.335], [5.687, 9.033, 0.32], [1.609, 8.903, 7.321], [7.862, 2.37, 9.762], [10.976, 10.828, 6.819], [8.447, 10.202, 6.375], [6.127, 10.201, 8.966], [4.055, 3.958, 5.477], [10.52, 9.248, 9.133], [3.064, 1.54, 1.869], [4.126, 8.96, 7.92], [5.664, 5.367, 6.939], [9.836, 6.645, 10.431], [8.917, 3.776, 6.41], [6.644, 3.26, 0.894], [9.22, 7.393, 2.216], [4.41, 1.028, 4.121], [4.021, 9.322, 2.285], [5.666, 0.223, 1.847], [4.019, 4.412, 2.867], [6.505, 4.669, 9.657], [8.756, 6.055, 4.869], [9.254, 1.158, 5.145], [6.715, 2.035, 3.317], [10.082, 10.744, 2.503], [2.999, 6.578, 7.284], [1.203, 5.906, 0.018], [10.365, 4.83, 1.234], [10.976, 6.668, 3.774], [10.054, 0.285, 10.845], [1.305, 0.006, 0.704], [5.263, 0.024, 6.642], [5.916, 5.915, 1.59], [9.117, 1.235, 7.926], [1.749, 8.141, 2.592], [9.021, 8.594, 4.511], [6.312, 3.012, 5.794], [1.89, 0.012, 3.726], [10.911, 4.059, 3.698], [4.18, 6.964, 3.333], [10.466, 4.173, 9.568], [2.381, 2.627, 4.105], [8.076, 9.475, 10.38], [10.963, 5.353, 6.055], [8.295, 1.246, 1.385], [3.754, 5.561, 9.897], [2.307, 7.781, 9.53], [3.797, 10.804, 0.082], [10.052, 8.093, 6.858], [6.028, 5.258, 4.24], [1.237, 10.735, 9.273], [0.024, 8.931, 0.596], [6.47, 7.463, 9.5], [3.779, 3.017, 7.921], [5.246, 2.282, 9.986], [3.793, 0.558, 8.585], [7.237, 8.062, 6.507]], "Si": [[2.792, 7.976, 7.951], [2.655, 6.543, 10.524], [6.573, 3.194, 10.251], [8.737, 8.575, 6.19], [0.563, 9.904, 8.009], [4.765, 10.435, 8.06], [3.298, 7.861, 2.314], [5.831, 0.644, 3.392], [0.287, 10.168, 10.535], [5.12, 5.667, 2.913], [9.38, 7.139, 3.786], [3.114, 4.059, 4.15], [3.845, 2.061, 9.211], [9.882, 0.847, 1.369], [9.331, 5.318, 6.287], [10.205, 3.647, 2.319], [5.641, 4.478, 5.619], [6.591, 8.986, 9.989], [10.671, 5.266, 10.67], [9.51, 0.472, 6.593], [7.513, 2.535, 1.983], [2.657, 0.892, 0.447], [2.844, 1.207, 3.446], [0.488, 5.322, 4.546], [4.798, 10.094, 1.112]]}}, "structure_relaxed_by_dft": {"cubic_cell_side_angstrom": 10.986, "positions_angstrom": {"Mg": [[3.912, 5.016, 7.91], [8.055, 2.729, 4.979], [0.945, 9.923, 2.442], [6.392, 9.71, 5.844], [5.586, 6.01, 10.693], [9.11, 3.184, 8.421], [0.318, 7.117, 1.655], [9.969, 7.31, 8.576], [8.748, 10.55, 3.95], [4.643, 1.962, 6.272], [8.351, 0.441, 9.607], [9.12, 8.191, 0.43], [6.902, 6.423, 7.877]], "O": [[3.365, 7.147, 0.832], [6.733, 10.551, 4.13], [8.804, 5.947, 7.667], [2.068, 5.253, 4.382], [8.599, 3.467, 2.758], [10.661, 2.221, 1.694], [2.632, 2.055, 10.307], [5.686, 9.018, 0.343], [1.626, 8.899, 7.278], [7.847, 2.36, 9.746], [10.948, 10.806, 6.78], [8.419, 10.163, 6.36], [6.107, 10.19, 8.96], [4.047, 3.947, 5.449], [10.489, 9.222, 9.092], [3.05, 1.54, 1.869], [4.135, 8.931, 7.892], [5.647, 5.355, 6.918], [9.82, 6.621, 10.402], [8.9, 3.746, 6.406], [6.596, 3.254, 0.894], [9.165, 7.352, 2.202], [4.382, 1.034, 4.124], [4.002, 9.303, 2.298], [5.635, 0.252, 1.843], [4.018, 4.387, 2.836], [6.5, 4.667, 9.613], [8.724, 6.016, 4.865], [9.215, 1.15, 5.106], [6.694, 2.04, 3.328], [10.035, 10.689, 2.491], [3.002, 6.561, 7.231], [1.216, 5.882, 0.002], [10.364, 4.82, 1.234], [10.927, 6.65, 3.759], [10.015, 0.287, 10.805], [1.287, 0.003, 0.712], [5.262, 0.037, 6.624], [5.924, 5.916, 1.582], [9.079, 1.225, 7.897], [1.73, 8.099, 2.587], [8.969, 8.559, 4.491], [6.3, 2.996, 5.796], [1.869, 0.001, 3.724], [10.878, 4.043, 3.703], [4.169, 6.932, 3.326], [10.451, 4.146, 9.526], [2.35, 2.628, 4.091], [8.066, 9.446, 10.345], [10.942, 5.336, 6.052], [8.258, 1.245, 1.39], [3.765, 5.549, 9.857], [2.308, 7.762, 9.485], [3.772, 10.764, 0.077], [10.043, 8.061, 6.826], [6.027, 5.233, 4.221], [1.238, 10.709, 9.244], [0.021, 8.89, 0.593], [6.444, 7.447, 9.48], [3.752, 3.018, 7.887], [5.228, 2.278, 9.941], [3.765, 0.56, 8.553], [7.216, 8.02, 6.511]], "Si": [[2.796, 7.957, 7.905], [2.663, 6.529, 10.486], [6.553, 3.19, 10.215], [8.712, 8.536, 6.175], [0.571, 9.886, 7.971], [4.754, 10.414, 8.037], [3.284, 7.837, 2.319], [5.803, 0.651, 3.394], [0.281, 10.132, 10.501], [5.119, 5.644, 2.896], [9.329, 7.103, 3.772], [3.105, 4.049, 4.123], [3.819, 2.065, 9.178], [9.843, 0.839, 1.366], [9.31, 5.29, 6.282], [10.181, 3.639, 2.319], [5.631, 4.463, 5.602], [6.572, 8.968, 9.971], [10.658, 5.239, 10.63], [9.476, 0.472, 6.557], [7.477, 2.54, 1.983], [2.636, 0.892, 0.45], [2.816, 1.204, 3.447], [0.493, 5.315, 4.537], [4.776, 10.073, 1.121]]}}, "run_times": ["melt and quench on the learned potential PET-MAD-S 1.6 (with VASP's single points, to correct its pressure), 6 runs (99 to 101 atoms): 6,175 to 10,473 s each on 4 vCPUs (AMD EPYC).", "r²SCAN+rVV10 relaxation in VASP, 6 runs (99 to 101 atoms): 248 to 374 s each on 16 vCPUs (AMD EPYC, Intel Xeon).", "r²SCAN response to a field in VASP, 4 runs (101 atoms): 631 to 1,437 s each on 16 vCPUs (AMD EPYC, Intel Xeon).", "r²SCAN response to a field in VASP (again, by damped steps, as the Born charges had missed their sum rule), 2 runs (101 atoms): 1,213 to 1,295 s each on 16 vCPUs (AMD EPYC).", "r²SCAN+rVV10 force constants in VASP, 4 runs (101 atoms): 391 to 646 s each on 16 vCPUs (AMD EPYC, Intel Xeon).", "r²SCAN+rVV10 elastic constants in VASP, 5 runs (99 to 101 atoms): 502 to 1,033 s each on 16 vCPUs (AMD EPYC, Intel Xeon).", "HSE06 levels in VASP, 4 runs (101 atoms): 120 to 162 s each on 16 vCPUs (AMD EPYC).", "r²SCAN optical spectrum in VASP, 4 runs (101 atoms): 296 to 550 s each on 16 vCPUs (AMD EPYC).", "r²SCAN+rVV10 elastic constants in VASP, with no result: 923 s on 16 vCPUs (AMD EPYC)."]}